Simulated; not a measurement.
{"formula": "K2NaYCl6", "space_group": "P2_1/c", "property": "refractive index and optical absorption", "method": {"name": "r²SCAN+rVV10 by independent particles, moved to HSE06's gap, without excitons, local fields, phonons or spin–orbit coupling", "program": "dft", "known_error": "In our tests on 54 crystals with direct gaps over 1.2 eV, it missed the refractive index measured below the gap by 3% on average, while Abbe numbers were about a quarter too high, and absorption near the edge was often only half the measured."}, "notes": ["The onsets rest on HSE06's gap, which is too narrow in such halides, and leave out excitons, which lower a real edge and so take back part of that error. In our tests on five, that gap lay from 1.5 eV under the measured edge of absorption to 0.3 above it.", "Coordinates of k are in the reciprocal axes of the conventional cell.", "The remaining notes are on the crystal's structure and ground state.", "The gap of a halide in r²SCAN+rVV10 is typically 25 to 35% too narrow, by our tests."], "caution": "The crystal's structure or ground state is in some doubt; see the notes after the results.", "structure": {"cell": {"a": 7.093, "b": 7.534, "c": 12.394, "beta": 124.11}, "sites": [["K", "4e", 0.2224, 0.0764, 0.7487], ["Na", "2a", 0, 0, 0], ["Y", "2d", 0.5, 0, 0.5], ["Cl", "4e", 0.147, 0.1896, 0.4497], ["Cl", "4e", 0.2637, 0.7049, 0.4479], ["Cl", "4e", 0.3572, 0.0272, 0.2542]], "relaxed_in": "r²SCAN+rVV10", "starting_structure": "a calculated one from the Alexandria database"}, "values": {"refractive_index_at_long_wavelengths": 1.64, "electronic_permittivity": 2.7, "refractive_index_at_589_nm": 1.66, "birefringence_at_long_wavelengths": 0.003, "birefringence_at_589_nm": 0.004, "abbe_number": 45, "onset_of_direct_absorption_at_1_per_μm_eV": 6.89, "onset_above_band_gap_eV": 0.03, "onset_of_direct_absorption_at_10_per_μm_eV": 6.97, "direct_absorption_at_589_nm_per_μm": 0, "efficiency_of_an_ideal_solar_cell_0.5_μm_thick_by_direct_absorption_percent": 0.0}, "ground_state": {"method": "r²SCAN+rVV10", "program": "dft", "energy_above_hull_meV_per_atom": 12, "magnetic_order": "none"}, "notes_on_the_results": {"notes": ["Every transition is moved up by 0.95 eV, which makes the least direct gap 6.86 eV, as in HSE06. That is also its band gap.", "The transition across r²SCAN+rVV10's least direct gap, at the zone-boundary point k = (0.5, 0, 0), is forbidden or nearly so: its Kane energy 2|p|²/m is under 0.01 eV. The first transition at that point whose mean Kane energy is 1 eV or more lies 0.19 eV higher.", "The polarisations' onsets lie close together: their spread, from where one reaches 1 per μm to where all do, is 0.04 eV.", "Up to 14 eV, the mean ε₂, smoothed by 0.1 eV, has peaks of 4.1 at 7.2 eV, 3.0 at 9.2 eV and 5.0 at 10.1 eV.", "The remaining notes are on the crystal's structure and ground state.", "Learned potentials relaxed some other structures of this formula and put them higher, and DFT didn't calculate them, so one may still be lower."]}, "run_times": {"this_property": ["HSE06 single point with band energies (20 atoms, 12 k-points, bands at 7 k-points): 55 s on 16 vCPUs (Intel Xeon).", "r²SCAN+rVV10 single point with independent-particle optics (20 atoms, 36 k-points, 18-point k-mesh for the optics, 196 bands, k·p interpolation between the k-points): 31 s on 16 vCPUs (Intel Xeon).", "r²SCAN+rVV10 single point with independent-particle optics (20 atoms, 36 k-points, 1 k-point for the optics, 71 empty bands): 15 s on 16 vCPUs (AMD EPYC).", "Together these used 27 vCPU-minutes."]}}